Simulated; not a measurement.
{"material": "amorphous Ni₆₆W₃₄", "family": "amorphous metals", "design": {"base": "Ni", "second": "W", "second_percent": 34, "third": null, "third_percent": 0, "fourth": null, "fourth_percent": 0}, "nominal_atomic_percent": {"Ni": 66.0, "W": 34.0}, "method": "One cell of this glass, which learned potentials quenched from the melt and DFT then relaxed. One cell's values scatter about the glass's. So fast a quench leaves more disorder than a real glass has, and the composition may really crystallise or unmix. VASP then calculated the cells in r²SCAN at one k-point, without spin. A cell counts as relaxed if no force is over 0.15 eV/Å. For the moduli, our DFT code relaxed the atoms of this cell further, to a tolerance of 0.01 eV/Å, in r²SCAN at one k-point, at VASP's volume and with spin treated as in VASP. No atom moved by more than 0.04 Å. Our DFT code then relaxed the atoms again under each of six strains, at ±1%. A cell gives no moduli if an atom then moves by over 0.15 Å. One k-point is coarse for a metal, so a finer mesh could move the moduli either way. The moduli are Voigt's averages, an upper bound. Neighbours are counted within the mean of their solid-angle shells, and their means are over the atoms. The mean bond length averages each kind of bond's median. The formation energy is from the elements' crystals and molecules, whose runs had their own cutoff and k-meshes, with no correction.", "check_against_measurements": {"summary": "Against measurements on amorphous metals, this method's mean error, and its root-mean-square error in a change, were: density 3% high and 9% (31 cases); Young's modulus 9% low and 17% (58 cases, and 2 with no value). Over amorphous materials of all sorts, they were 1% high and 2% for 50 bond lengths, and 1% high and 13% for 53 coordination numbers. No formation energy or thermal conductivity was compared. Magnetisations were compared almost only for alloys rich in Fe, Co and Ni. The spins start parallel, so a dilute alloy can keep a moment here and really be no ferromagnet, as Co₄₅Y₅₅ did, with 0.12 T. Moduli for which DFT relaxed the atoms under strain, as here, weren't compared with measurements. In those that were, a learned potential proposed how the atoms shift, which relaxes them less fully, and so gives stiffer values. So this record's method is probably further below measured moduli, on average, than that comparison shows.", "properties": {"density": {"bar": "missed, with an error in a change of 9%, against a bar of 5.5% and 80% for predicting no change", "least_change_taken_as_resolved": "10%"}, "Young's modulus": {"bar": "unchecked", "least_change_taken_as_resolved": "22%"}}}, "atoms_in_the_cell": {"Ni": 66, "W": 34}, "density_g_per_cm3": 13.592, "youngs_modulus_gpa": 156.789, "mean_coordination": 12.32, "mean_bond_length_angstrom": 2.595, "formation_energy_ev_per_atom": 0.152, "bulk_modulus_gpa": 257.186, "shear_modulus_gpa": 56.06, "failures": [], "structure_from_the_learned_potential": {"cubic_cell_side_angstrom": 10.739, "positions_angstrom": {"Ni": [[9.247, 4.733, 0.38], [5.4, 3.925, 9.057], [7.14, 2.967, 10.332], [9.566, 4.528, 4.938], [6.187, 0.71, 4.39], [2.953, 3.491, 1.925], [10.398, 10.531, 7.471], [0.752, 3.192, 0.635], [1.193, 4.999, 5.291], [5.455, 9.957, 10.472], [5.032, 4.01, 3.0], [8.2, 2.449, 5.316], [4.155, 10.276, 3.632], [9.199, 3.675, 2.6], [4.457, 5.864, 1.703], [1.865, 3.431, 7.192], [1.298, 6.097, 7.492], [5.432, 5.806, 7.553], [10.73, 8.061, 7.719], [4.085, 7.665, 3.33], [1.963, 0.773, 3.965], [4.718, 1.258, 0.871], [3.938, 1.214, 5.413], [8.929, 2.172, 0.887], [10.658, 0.677, 0.516], [6.908, 10.627, 8.669], [10.445, 9.484, 9.753], [4.948, 3.638, 0.598], [7.879, 8.324, 2.431], [0.053, 1.923, 2.657], [2.435, 7.396, 1.445], [3.842, 9.585, 1.492], [0.525, 2.748, 4.84], [9.38, 3.254, 9.361], [6.247, 10.271, 2.158], [5.793, 2.931, 5.05], [8.809, 10.474, 1.786], [4.865, 7.603, 6.013], [9.198, 8.954, 6.042], [5.745, 0.905, 6.792], [2.272, 7.309, 5.344], [2.957, 5.536, 3.54], [5.97, 8.722, 4.11], [10.011, 8.544, 3.814], [7.988, 6.805, 0.573], [0.85, 6.72, 3.343], [3.38, 1.232, 7.839], [4.26, 1.768, 3.142], [5.313, 1.544, 9.244], [6.442, 6.473, 2.893], [1.365, 7.332, 9.778], [5.055, 6.017, 10.103], [3.273, 0.191, 9.998], [8.549, 1.505, 3.275], [3.699, 8.24, 10.169], [3.315, 5.361, 6.236], [3.232, 4.936, 8.56], [8.608, 9.074, 8.329], [0.472, 5.86, 0.919], [9.773, 5.032, 7.445], [8.171, 0.418, 6.628], [8.185, 6.948, 7.356], [7.102, 0.754, 0.249], [7.344, 4.38, 3.819], [0.298, 10.357, 2.591], [0.89, 9.249, 5.677]], "W": [[3.355, 9.562, 5.768], [5.276, 5.5, 4.88], [7.458, 4.685, 6.347], [9.183, 6.112, 2.8], [7.769, 7.015, 4.899], [9.992, 2.464, 7.061], [3.396, 7.331, 7.963], [5.647, 7.905, 1.097], [8.004, 10.0, 4.151], [6.604, 2.254, 2.223], [6.739, 9.092, 6.559], [4.596, 9.774, 8.103], [7.532, 5.221, 9.122], [9.651, 6.87, 9.543], [1.901, 9.553, 8.237], [2.244, 1.185, 1.491], [10.379, 6.826, 5.61], [0.97, 1.431, 9.128], [2.711, 5.254, 0.197], [3.077, 2.732, 9.942], [3.007, 3.326, 4.638], [1.675, 9.546, 0.386], [6.343, 7.838, 9.026], [6.948, 4.744, 1.282], [0.716, 4.568, 9.281], [7.945, 9.198, 10.699], [4.467, 3.272, 7.002], [9.047, 0.829, 9.283], [1.531, 1.038, 6.398], [0.837, 4.276, 2.892], [2.005, 8.967, 3.334], [10.385, 8.128, 1.361], [7.276, 2.528, 7.812], [10.196, 0.423, 4.945]]}}, "structure_relaxed_by_dft": {"cubic_cell_side_angstrom": 10.734, "positions_angstrom": {"Ni": [[9.169, 4.687, 0.423], [5.396, 3.907, 9.166], [7.187, 3.004, 10.384], [9.465, 4.634, 4.959], [6.064, 0.562, 4.47], [2.826, 3.446, 2.068], [10.402, 10.573, 7.464], [0.823, 3.289, 0.519], [0.978, 4.642, 5.705], [5.451, 9.897, 10.437], [5.03, 3.98, 3.078], [8.212, 2.364, 5.067], [4.098, 10.327, 3.53], [9.242, 3.656, 2.694], [4.346, 5.81, 1.832], [2.044, 3.302, 7.477], [1.306, 6.145, 7.457], [5.362, 5.772, 7.593], [10.72, 8.049, 7.705], [4.008, 7.691, 3.372], [1.936, 0.729, 3.981], [4.817, 1.179, 0.902], [3.921, 1.271, 5.408], [8.996, 2.23, 0.853], [10.727, 0.731, 0.506], [6.907, 10.604, 8.646], [10.396, 9.508, 9.76], [4.867, 3.542, 0.738], [7.83, 8.328, 2.407], [0.462, 2.084, 2.483], [2.42, 7.377, 1.411], [3.836, 9.46, 1.471], [0.209, 2.711, 4.667], [9.411, 3.272, 9.328], [6.227, 10.26, 2.133], [5.84, 2.891, 5.069], [8.781, 10.447, 1.581], [4.949, 7.577, 5.994], [9.218, 8.937, 6.006], [5.734, 0.897, 6.787], [2.322, 7.301, 5.315], [2.875, 5.53, 3.713], [5.951, 8.756, 4.094], [9.965, 8.565, 3.77], [7.945, 6.752, 0.597], [0.844, 6.843, 3.237], [3.41, 1.169, 7.778], [4.287, 1.809, 3.138], [5.334, 1.53, 9.262], [6.345, 6.484, 2.964], [1.402, 7.28, 9.731], [5.096, 5.982, 10.243], [3.311, 0.168, 9.942], [9.072, 1.411, 3.084], [3.694, 8.222, 10.075], [3.235, 5.276, 6.27], [3.249, 5.05, 8.677], [8.615, 9.092, 8.266], [0.398, 5.887, 0.85], [9.781, 5.146, 7.422], [8.174, 0.459, 6.601], [8.196, 6.981, 7.284], [7.096, 0.775, 0.223], [7.314, 4.402, 3.812], [0.166, 10.46, 2.595], [0.959, 9.257, 5.753]], "W": [[3.412, 9.589, 5.723], [5.28, 5.397, 4.997], [7.459, 4.646, 6.407], [9.136, 6.149, 2.762], [7.788, 7.008, 4.863], [9.96, 2.591, 6.969], [3.331, 7.4, 7.81], [5.603, 7.833, 1.07], [8.017, 10.129, 4.043], [6.785, 2.151, 2.441], [6.772, 9.137, 6.472], [4.628, 9.721, 8.019], [7.509, 5.22, 9.095], [9.573, 6.923, 9.539], [1.867, 9.606, 8.275], [2.404, 1.111, 1.409], [10.49, 6.836, 5.509], [0.981, 1.417, 9.129], [2.664, 5.171, 0.266], [3.128, 2.696, 9.91], [2.828, 3.284, 4.699], [1.655, 9.514, 0.361], [6.348, 7.753, 8.956], [6.853, 4.722, 1.351], [0.701, 4.612, 9.213], [7.849, 9.126, 10.609], [4.539, 3.298, 7.056], [9.037, 0.84, 9.302], [1.498, 1.168, 6.358], [0.77, 4.467, 2.956], [1.954, 9.058, 3.246], [10.314, 8.158, 1.33], [7.298, 2.509, 7.846], [10.202, 0.354, 5.003]]}}, "run_times": ["tight r²SCAN relaxation in our DFT code, 6 runs (100 atoms): 26 to 65 s each on 16 vCPUs (AMD EPYC).", "r²SCAN relaxations in our DFT code at a strain of each sign, 31 runs (100 atoms): 51 to 202 s each on 16 vCPUs (AMD EPYC, Intel Xeon)."]}